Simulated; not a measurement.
{"formula": "FrCrMo2O8", "space_group": "P-3m1", "property": "effective masses", "method": {"name": "r²SCAN+U without spin–orbit coupling or phonons, as the bare bands' conductivity masses, averaged over each edge's carriers at 300 K", "program": "The DFT code and BoltzTraP2 26.3.1"}, "notes": ["A carrier's mass is the harmonic mean over directions.", "The distance to the next band is the least at one k-point, among the states within 0.1 eV of the edge.", "The masses are averaged over magnetic domains.", "The moments are held in their order, which a real crystal may have lost at 300 K. Another order, even of nearly the same energy, can halve or double a heavy mass.", "Values are capped at 50 mₑ. A heavier mass is only rough, and the interpolation's noise can make it far too light.", "These masses can depend strongly on the U, and with the same U two codes differed by a quarter in one of our tests. Real carriers in such a crystal may hop as small polarons, which are left out.", "The remaining notes are on the crystal's structure and ground state.", "Nearly all the compounds of Fr from which the hull is built are copies of like elements' compounds, so a missing competing phase is likelier than usual.", "In our tests on oxides, the gap in r²SCAN with a U missed measured ones by 0.5 eV on average, and was about as often too wide as too narrow.", "r²SCAN+U can choose the wrong magnetic order, or give one to a crystal that really has none."], "caution": "Some of these results are doubtful; see the notes after them.", "structure": {"cell": {"a": 5.686, "c": 8.285}, "sites": [["Fr", "1a", 0, 0, 0], ["Cr", "1b", 0, 0, 0.5], ["Mo", "2d", "1/3", "2/3", 0.2967], ["O", "2d", "1/3", "2/3", 0.0884], ["O", "6i", 0.1614, 0.8386, 0.3617]], "relaxed_in": "r²SCAN+U (U = 1 eV on Cr and 2.7 eV on Mo)", "starting_structure": "a guess, made by putting other elements into another crystal's structure, with its cell estimated from like compounds, by learned potentials and a fit to DFT's volumes"}, "values": {"electron_mass_mₑ": 2.3, "electron_masses_by_direction_mₑ": {"in the ab plane": 1.6, "along c": 25}, "electron_density_of_states_mass_mₑ": 3.0, "effective_density_of_conduction_states_at_300_K_per_cm3": 1.3e+20, "distance_to_the_next_conduction_band_of_its_spin_eV": 0.01, "hole_mass_mₑ": 4.8, "hole_masses_by_direction_mₑ": {"in the ab plane": 3.2, "along c": "over 50"}, "hole_density_of_states_mass_mₑ": 8.2, "effective_density_of_valence_states_at_300_K_per_cm3": 5.9e+20, "distance_to_the_next_valence_band_of_its_spin_eV": 0.04}, "ground_state": {"method": "r²SCAN+U", "program": "dft", "energy_above_hull_meV_per_atom": 0, "magnetic_order": "antiferromagnetic"}, "notes_on_the_results": {"notes": ["Holes: 3.25 mₑ in the ab plane and 94 along c, with a harmonic mean of 4.79. Their density-of-states mass, with all bands and valleys, is 8.18 mₑ. At the edge's own wavevector, the next band of its spin lies 0.13 eV lower. Among the states within 0.1 eV of the edge, that vertical distance falls to about 0.04 eV.", "The magnetic cell is twice as large as the crystal's primitive cell. That folds the bands, so the next band can be the same one, brought from another wavevector."], "on_the_method": {"known_error": "We have no test on magnets or on bands as narrow as its holes', whose masses depend strongly on the functional and the U, and whose real carriers often hop as small polarons."}}, "run_times": {"this_property": ["r²SCAN+U single point with band energies, 6 runs (24 atoms, 120 k-points, spin-polarised): from 31 s (bands at 1 k-point) to 2.5 min (bands at 277 k-points) on 16 vCPUs (AMD EPYC), summing to 11 min.", "BoltzTraP2, band interpolation and Boltzmann transport (24 atoms, 14 bands, 533 irreducible k-points): 5 s on 4 vCPUs (Intel Xeon).", "Together these used 2.9 vCPU-hours."]}}